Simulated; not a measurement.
{"formula": "Ca3Mg3Ga8", "space_group": "Immm", "property": "relaxed structure and formation energy", "method": {"name": "r²SCAN", "program": "dft", "known_error": "On alloys and other crystals with few anions or none in our tests, it missed measured formation enthalpies by 0.05 eV per atom and volumes by 1.5% on average. Its competing phases and elements may have used any of our builds. Put on one zero, their energies agreed within 0.13 meV per atom in nine of ten, but about one magnetic run in fifty ended in another state."}, "notes": ["A learned potential took the relaxation's first steps, and DFT finished it. No distortion of lower symmetry was looked for, except any that an order of spins or orbitals brings, so the crystal may be unstable against one.", "The hull is built from a list of measured and predicted phases of these elements, in the same method. Most of those were relaxed by a learned potential and then loosely by DFT, which in a few left the potential's cell as it was.", "The states at the Fermi level are averaged over about 0.1 eV.", "A label such as Ca1 counts that element's sites, in the structure's order.", "The formation energy is relative to fcc Ca, hcp Mg and α-Ga.", "Our list of phases has no other structure of this formula, so none was compared."], "values": {"formation_energy_eV_per_atom": -0.43, "energy_above_hull_meV_per_atom": 17, "cohesive_energy_eV_per_atom": 2.87, "band_gap_eV": 0.0, "states_at_fermi_level_per_eV_per_atom": 0.28, "unenhanced_sommerfeld_coefficient_mJ_per_K2_per_mol_of_atoms": 0.66, "density_g_per_cm3": 4.33, "volume_Å3_per_atom": 20.55, "magnetic_order": "none", "dimensions_of_bonding": 3, "is_polar": false, "nearest_neighbours_Å": {"Ga–Ga": 2.56, "Mg–Ga": 2.73, "Ca–Ga": 3.1}, "neighbours": {"Ca1": "12 Ga (4 at 3.35 and 8 at 3.36 Å) and 4 Mg at 3.60 Å", "Ca2": "10 Ga (4 at 3.10, 4 at 3.19 and 2 at 3.38 Å) and 4 Mg (2 at 3.40 and 2 at 3.48 Å)", "Mg1": "4 Ga at 2.97 Å, 4 Mg at 2.98 Å and 4 Ca at 3.48 Å [cuboctahedron]", "Mg2": "6 Ga (2 at 2.73 and 4 at 2.95 Å), 2 Mg at 2.98 Å and 4 Ca (2 at 3.40 and 2 at 3.60 Å)", "Ga1": "3 Ga (2 at 2.61 and 1 at 2.70 Å), 3 Mg (2 at 2.95 and 1 at 2.97 Å) and 4 Ca (2 at 3.19, 1 at 3.35 and 1 at 3.38 Å)", "Ga2": "4 Ga (1 at 2.56, 2 at 2.61 and 1 at 2.70 Å), 1 Mg at 2.73 Å and 4 Ca (2 at 3.10 and 2 at 3.36 Å)"}, "lowest_mixture_of_other_formulas": [{"formula": "CaMgGa3", "space_group": "I-4m2", "share_of_atoms": 0.476, "formation_energy_eV_per_atom": -0.44, "structure_is_from": "OQMD"}, {"formula": "CaGa2", "space_group": "P6_3/mmc", "share_of_atoms": 0.357, "formation_energy_eV_per_atom": -0.601, "structure_is_from": "the Materials Project"}, {"formula": "Mg5Ga2", "space_group": "Ibam", "share_of_atoms": 0.167, "formation_energy_eV_per_atom": -0.142, "structure_is_from": "the Materials Project"}], "energy_above_that_mixture_meV_per_atom": 17}, "structure": {"cell": {"a": 4.342, "b": 9.833, "c": 13.477}, "sites": [["Ca", "2a", 0, 0, 0], ["Ca", "4i", 0, 0, 0.2984], ["Mg", "2d", 0.5, 0, 0.5], ["Mg", "4h", 0, 0.2075, 0.5], ["Ga", "8l", 0, 0.2745, 0.1472], ["Ga", "8l", 0, 0.37, 0.3354]], "relaxed_in": "r²SCAN", "before_relaxation": {"source": "a calculated one from the Alexandria database", "space_group": "Immm", "cell": {"a": 4.414, "b": 9.924, "c": 13.5}, "sites": [["Ca", "2a", 0, 0, 0], ["Ca", "4i", 0, 0, 0.2976], ["Mg", "2d", 0.5, 0, 0.5], ["Mg", "4h", 0, 0.2046, 0.5], ["Ga", "8l", 0, 0.2768, 0.147], ["Ga", "8l", 0, 0.3704, 0.3367]]}}, "notes_on_the_results": {"notes": ["The relaxed crystal is itself among the listed phases, one from Alexandria.", "No moments survive from a start with parallel spins.", "Its electrons could fill whole bands, but these overlap the next by at least 1.36 eV."]}, "run_times": {"relaxation_and_ground_state": ["The learned potential PET-MAD, first guess at the structure, which DFT may not use (14 atoms): 11 s on 4 vCPUs (Intel Xeon).", "r²SCAN single point, 2 runs (14 atoms): 16 s (135 k-points, light settings) and 21 s (40 k-points, spin-polarised) on 4 vCPUs (AMD EPYC).", "r²SCAN single point, 2 runs (14 atoms): 9 s (135 k-points, spin-polarised, light settings) and 11 s (324 k-points) on 16 vCPUs (AMD EPYC).", "r²SCAN relaxation (14 atoms, 135 k-points, 4 steps): 10 s on 16 vCPUs (AMD EPYC).", "r²SCAN single point with band energies (14 atoms, 160 k-points, bands at 148 k-points): 20 s on 16 vCPUs (AMD EPYC).", "Together these used 17 vCPU-minutes."]}}